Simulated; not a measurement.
{"formula": "NiMn2Se4", "space_group": "Fd-3m", "property": "relaxed structure and formation energy", "method": {"name": "r²SCAN", "program": "dft", "known_error": "On magnetic metals in our tests, it missed measured formation enthalpies by 0.08 eV per atom and volumes by 2% on average. Its competing phases and elements may have used any of our builds. Put on one zero, their energies agreed within 0.13 meV per atom in nine of ten, but about one magnetic run in fifty ended in another state."}, "notes": ["A learned potential took the relaxation's first steps, and DFT finished it. No distortion of lower symmetry was looked for, except any that an order of spins or orbitals brings, so the crystal may be unstable against one.", "The hull is built from a list of measured and predicted phases of these elements, in the same method. Most of those were relaxed by a learned potential and then loosely by DFT, which in a few left the potential's cell as it was.", "In our tests the cohesive energies of 22 transition metals missed by 0.4 eV per atom on average, and a compound carries its elements' errors in proportion.", "The states at the Fermi level are averaged over about 0.1 eV.", "Without a U, r²SCAN can turn an insulating sulfide or selenide with moments into a metal, as r²SCAN did GaV₄S₈ in our tests, though most such metals had no gap in HSE06 either.", "r²SCAN can give a metal moments that are too large, or that the real one lacks, and can choose the wrong order."], "caution": "Some of these results are doubtful; see the notes after them.", "values": {"formation_energy_eV_per_atom": -0.662, "energy_above_hull_meV_per_atom": 15, "cohesive_energy_eV_per_atom": 3.69, "band_gap_eV": 0.0, "states_at_fermi_level_per_eV_per_atom": 0.48, "unenhanced_sommerfeld_coefficient_mJ_per_K2_per_mol_of_atoms": 1.13, "density_g_per_cm3": 5.74, "volume_Å3_per_atom": 20.04, "magnetic_order": "ferrimagnetic", "kind_of_order_is_decided_in_this_method": true, "net_moment_μB_per_formula_unit": 6.01, "dimensions_of_bonding": 3, "is_polar": false, "nearest_neighbours_Å": {"Ni–Se": 2.33, "Mn–Se": 2.55}, "neighbours": {"Ni": "4 Se at 2.33 Å [NiSe₄ tetrahedron]", "Mn": "6 Se at 2.55 Å [MnSe₆ octahedron]", "Se": "1 Ni at 2.33 Å and 3 Mn at 2.55 Å"}, "shortest_distances_of_other_pairs_Å": {"Mn–Mn": 3.67}, "lowest_mixture_of_other_formulas": [{"formula": "MnSe", "space_group": "F-43m", "share_of_atoms": 0.571, "formation_energy_eV_per_atom": -0.94, "structure_is_from": "the Materials Project"}, {"formula": "NiSe2", "space_group": "Pa-3", "share_of_atoms": 0.429, "formation_energy_eV_per_atom": -0.325, "structure_is_from": "the Materials Project"}], "energy_above_that_mixture_meV_per_atom": 15}, "structure": {"origin_choice": 2, "cell": {"a": 10.392}, "sites": [["Ni", "8a", 0.125, 0.125, 0.125], ["Mn", "16d", 0.5, 0.5, 0.5], ["Se", "32e", 0.2543, 0.2543, 0.2543]], "relaxed_in": "r²SCAN", "before_relaxation": {"source": "a calculated one from the Alexandria database", "space_group": "Fd-3m", "origin_choice": 2, "cell": {"a": 10.3}, "sites": [["Ni", "8a", 0.125, 0.125, 0.125], ["Mn", "16d", 0.5, 0.5, 0.5], ["Se", "32e", 0.255, 0.255, 0.255]]}}, "notes_on_the_results": {"notes": ["Through its 4 Se, Ni shares corners with 12 Mn. Through its 6 Se, Mn shares edges with 6 Mn, and corners with 6 Ni.", "The formation energy is relative to ferromagnetic fcc Ni, antiferromagnetic δ-Mn (lower in r²SCAN than its usual form) and trigonal Se.", "The MnSe in the mixture lies 40 meV per atom below its usual form, which is in space group Fm-3m (COD 1541251).", "Learned potentials relaxed some other structures of this formula and put them higher, and DFT didn't calculate them, so one may still be lower. The nearest is in space group C2/m, and is estimated to lie about 50 meV per atom higher.", "The relaxed crystal is itself among the listed phases, one from Alexandria."]}, "run_times": {"relaxation_and_ground_state": ["The learned potential PET-OMat, first guess at the structure, which DFT may not use (14 atoms): 8 s on 4 vCPUs (Intel Xeon).", "r²SCAN single point, 2 runs (14 atoms, spin-polarised): 28 s (4×4×4 k-mesh) and 43 s (5×5×5 k-mesh, light settings) on 4 vCPUs (Intel Xeon 6975P-C).", "r²SCAN single point, 2 runs (spin-polarised, light settings): 41 s (14 atoms, 5×5×5 k-mesh) and 4.8 min (28 atoms, 64 k-points) on 16 vCPUs (AMD EPYC).", "r²SCAN relaxation (14 atoms, 6×6×6 k-mesh, spin-polarised, 5 steps): 49 s on 4 vCPUs (Intel Xeon 6975P-C).", "r²SCAN relaxation (28 atoms, 108 k-points, spin-polarised, 5 steps): 39 s on 16 vCPUs (AMD EPYC).", "r²SCAN single point, 8 runs (spin-polarised): from 10 s (14 atoms, 128 k-points, light settings) to 1.9 min (14 atoms, 7×7×7 k-mesh) on 4 vCPUs, summing to 8.1 min.", "r²SCAN single point, 6 runs (spin-polarised): from 7 s (14 atoms, 5×5×5 k-mesh, light settings) to 3.6 min (28 atoms, 196 k-points) on 16 vCPUs, summing to 6.3 min.", "r²SCAN single point, with its SCF unconverged (28 atoms, 64 k-points, spin-polarised, light settings): 24 min on 4 vCPUs (Intel Xeon Platinum 8375C).", "r²SCAN single point with band energies, 2 runs (14 atoms, 7×7×7 k-mesh, spin-polarised): 34 s (bands at 47 k-points) and 62 s (bands at 2 k-points) on 4 vCPUs (Intel Xeon).", "Together these used 5.7 vCPU-hours."]}}